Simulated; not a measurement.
{"material": "amorphous SiO₂/largely crystalline HfO₂ with an oxide layer of 75% Li and 25% Dy", "family": "dipole layers between amorphous silica and largely crystalline hafnia", "design": {"dopant": "Li", "codopant": "Dy", "share": 25}, "added_cations_1e14_per_cm2": {"Dy": 1.81, "Li": 5.44}, "method": "Learned potentials made this structure. NEP89 quenched the two films, and PET-MAD relaxed them, and then, with every mass set to 25 u, melted the middle of the stack at 5000 K, held it at 3200 K for 4.5 ps, cooled it to 1400 K in 9 ps and then to 100 K, and relaxed it. r²SCAN in our DFT code at 500 eV (PAW, Γ point, dipole correction) then relaxed it for up to 12 steps, towards 0.12 eV/Å. Atoms tagged 0 stayed where the potentials put them, and those tagged 2 moved as one body. The undoped stacks' and crystalline oxides' values were calculated beforehand in our DFT code, with the same PAW files. A threshold shift is the vacuum step of a blank, which is the same stack with a layer of HfO₂, less this stack's. The learned potential is poor for open 4f shells, so it melted Y in place of Dy, and only the DFT relaxation tells the two apart. There Dy is trivalent, with its 4f electrons held in the core, so their levels are left out of the gap.", "check_against_measurements": "This method missed its check: for six elements, differences between mean shifts were 0.32 V off, where 0.25 was allowed and predicting no change gives 0.44. That supports a large change's direction, and not its size. The other quantities are unchecked. Measured with Dy alone, in other stacks: about −0.25 V from a 1 nm cap, of which an unknown share reached the interface (Van Elshocht et al., Journal of Vacuum Science and Technology B 27, 209, 2009). No measured shift was compared for Li.", "limits": "There is no silicon channel, gate metal or fixed charge, and the layer was put at the interface by hand. The potentials have no explicit long-range electrostatics. PET-MAD's energies favour large dipoles more than r²SCAN's do, so it probably exaggerates differences between layers. The slab's free faces can set its gap. The melt's height is fixed by an assumed volume for each oxide, which the added thickness mostly repeats.", "note": "This is one small glass. Its step scatters from glass to glass by 0.6 to 1.2 V, depending on the layer, so only the mean of many is a prediction. A state's shares are as our DFT code divides it among the atoms, and another division would give other shares.", "caution": "Some of these results are doubtful; see the notes after them.", "zero_of_the_shifts": "The blank only adds HfO₂ to HfO₂, which should shift nothing, yet its vacuum step lies 0.26 ± 0.05 V from that of the stack with no layer, for an unknown cause. So the zero of these shifts is unsure by about that much, and those from the blank were mostly more negative than the measured ones.", "threshold_shift_of_all_cells_V": {"mean": -0.707, "standard_error": 0.075, "cells": 128, "mean_from_the_stack_with_no_layer": -0.443}, "r2SCAN": {"vacuum_step_hafnia_less_silica_eV": -0.753, "slab_gap_eV": 3.924, "highest_filled_state_shares": {"O": 0.92, "Si": 0.0, "Hf": 0.04, "Dy": 0.0, "Li": 0.03}, "lowest_empty_state_shares": {"O": 0.4, "Si": 0.0, "Hf": 0.6, "Dy": 0.0, "Li": 0.0}, "threshold_shift_V": -0.642, "largest_force_left_eV_per_angstrom": 0.076, "dopants": {"Dy": {"effective_coordination_number": 4.92, "oxygen_bond_angstrom": 2.244, "share_of_its_oxygens_on_Si": 0.7, "share_of_its_oxygens_on_Hf": 0.5}, "Li": {"effective_coordination_number": 2.67, "oxygen_bond_angstrom": 1.891, "share_of_its_oxygens_on_Si": 0.58, "share_of_its_oxygens_on_Hf": 0.42}}, "Si_O_Si_bridges": 40, "oxygens_on_one_Si": 16, "O_O_bonds": 0}, "structure_from_the_learned_potentials": {"cell_angstrom": [10.5, 10.5, 28.0], "elements": "O O Si O Si O O O O O Si Si O O O O O O O Si O O Si O O O O O Si O O O O Si O Si O Si O O Si O O O Si O O O Si O Si Si Si Si Si O O O O O O O O O Si Si Si Si O Si O Si O O O Hf O O O O O O O Hf Hf O O O O O Hf Hf O O O O O O Hf Hf O O Hf O Hf O O Hf Hf O Hf Hf O O Hf O Hf O O Hf O O O O O O Hf O Hf O O Hf O O O Hf O Hf Hf O O Hf Hf O O Dy Dy Li Li O Li Li O O Li O Li O", "tags": "11101100100001111100010011001010101110101001101101000000001100000111111121221212111222211121221111211111122112211222122221212222112211121122211211111111111111", "positions_angstrom": [[2.035, 3.664, 12.011], [10.412, 4.749, 9.853], [2.392, 0.389, 9.571], [2.556, 7.418, 8.844], [2.453, 2.098, 11.902], [7.353, 1.905, 13.787], [2.048, 0.667, 8.017], [3.734, 3.728, 6.083], [1.482, 9.59, 10.007], [0.396, 8.59, 7.799], [4.088, 7.032, 8.494], [5.14, 9.681, 6.965], [4.251, 5.845, 7.406], [1.699, 1.097, 12.898], [6.196, 9.211, 10.361], [9.719, 2.821, 13.566], [0.139, 7.387, 10.067], [1.537, 6.04, 11.72], [7.866, 5.01, 7.694], [4.957, 4.532, 6.768], [5.914, 10.472, 8.166], [8.258, 0.005, 9.414], [1.022, 4.642, 8.657], [4.654, 8.32, 7.704], [6.226, 1.359, 10.42], [0.275, 6.905, 15.263], [7.579, 8.41, 7.995], [7.849, 2.363, 8.434], [8.74, 1.697, 12.895], [9.134, 9.117, 5.923], [9.364, 0.246, 13.204], [1.551, 3.405, 7.745], [6.743, 4.452, 10.025], [1.189, 8.236, 9.148], [4.386, 5.034, 14.585], [0.078, 6.007, 10.912], [6.626, 6.24, 11.855], [7.139, 3.821, 8.514], [4.268, 5.041, 11.405], [9.204, 5.132, 5.551], [2.651, 4.899, 11.189], [6.347, 9.361, 5.889], [3.873, 10.435, 6.292], [2.396, 4.88, 9.569], [4.019, 4.296, 15.976], [7.524, 7.031, 5.808], [9.34, 5.922, 11.932], [1.937, 1.683, 10.387], [2.306, 0.413, 6.433], [3.904, 0.01, 10.002], [7.704, 5.474, 6.146], [7.001, 9.549, 8.989], [0.225, 5.644, 5.939], [2.143, 3.384, 6.203], [7.676, 8.526, 6.37], [5.615, 3.677, 7.985], [6.231, 4.824, 5.739], [2.024, 1.841, 5.7], [5.109, 6.663, 9.694], [8.605, 1.955, 11.227], [0.423, 7.21, 5.483], [0.58, 5.734, 7.533], [1.295, 9.807, 5.768], [1.266, 4.502, 5.374], [0.193, 8.676, 6.208], [5.688, 5.524, 10.707], [7.98, 6.018, 12.796], [7.777, 1.481, 9.914], [2.468, 8.501, 13.894], [0.543, 1.181, 17.479], [5.238, 10.302, 12.423], [5.298, 0.073, 10.852], [9.2, 6.86, 20.791], [3.906, 5.485, 19.004], [7.45, 9.613, 22.564], [5.702, 8.324, 22.185], [4.469, 8.048, 18.862], [2.204, 4.34, 20.601], [7.124, 0.771, 19.042], [3.954, 1.93, 22.623], [1.928, 0.26, 17.204], [8.03, 7.344, 13.76], [3.905, 0.195, 14.882], [9.206, 3.082, 22.189], [0.451, 0.496, 21.09], [5.708, 4.332, 20.604], [0.456, 1.93, 22.618], [10.232, 1.477, 16.1], [3.827, 2.729, 15.53], [7.331, 5.68, 18.989], [9.2, 8.325, 22.183], [1.025, 6.531, 17.088], [3.947, 9.614, 22.559], [7.451, 7.173, 22.611], [4.917, 7.032, 16.37], [5.827, 1.284, 16.98], [3.987, 2.695, 18.308], [2.5, 7.836, 16.738], [7.452, 5.741, 21.085], [8.896, 7.372, 15.667], [10.318, 0.282, 18.645], [9.471, 6.92, 17.667], [5.815, 9.733, 18.49], [0.839, 8.192, 18.538], [2.739, 9.038, 18.419], [3.949, 7.175, 22.611], [3.952, 4.37, 22.556], [3.795, 1.101, 16.81], [9.358, 8.905, 18.442], [0.447, 9.616, 22.555], [3.95, 5.744, 21.085], [5.535, 6.37, 18.137], [7.344, 6.284, 16.291], [7.456, 1.928, 22.626], [3.952, 0.496, 21.097], [0.453, 4.371, 22.552], [5.97, 6.239, 14.822], [5.706, 9.583, 20.606], [2.202, 6.863, 20.787], [5.706, 3.079, 22.191], [2.204, 1.611, 20.802], [9.093, 9.19, 16.424], [5.701, 6.857, 20.794], [0.648, 5.315, 18.849], [2.199, 9.586, 20.601], [9.204, 4.336, 20.601], [2.205, 3.082, 22.187], [5.705, 1.607, 20.809], [3.839, 8.579, 15.225], [7.321, 8.47, 18.448], [9.202, 1.611, 20.805], [7.453, 0.494, 21.098], [1.082, 2.569, 18.135], [2.595, 4.847, 16.707], [5.348, 7.918, 14.045], [2.201, 8.327, 22.18], [3.957, 0.241, 19.026], [6.173, 2.557, 18.419], [0.451, 5.746, 21.079], [7.456, 4.369, 22.559], [9.196, 9.586, 20.604], [9.082, 4.894, 18.31], [2.447, 3.95, 18.601], [0.452, 7.175, 22.607], [4.392, 9.613, 16.982], [8.674, 3.342, 15.375], [5.164, 1.602, 13.765], [9.419, 0.008, 15.118], [2.846, 10.195, 13.325], [4.04, 2.096, 12.059], [6.204, 8.638, 12.577], [0.633, 1.8, 14.271], [7.567, 4.878, 13.876], [9.893, 4.703, 16.505], [1.425, 7.073, 13.702], [5.347, 4.46, 16.973], [0.354, 10.456, 12.169], [7.886, 3.309, 17.717]]}, "structure_after_r2SCAN": {"cell_angstrom": [10.5, 10.5, 28.0], "elements": "O O Si O Si O O O O O Si Si O O O O O O O Si O O Si O O O O O Si O O O O Si O Si O Si O O Si O O O Si O O O Si O Si Si Si Si Si O O O O O O O O O Si Si Si Si O Si O Si O O O Hf O O O O O O O Hf Hf O O O O O Hf Hf O O O O O O Hf Hf O O Hf O Hf O O Hf Hf O Hf Hf O O Hf O Hf O O Hf O O O O O O Hf O Hf O O Hf O O O Hf O Hf Hf O O Hf Hf O O Dy Dy Li Li O Li Li O O Li O Li O", "tags": "11101100100001111100010011001010101110101001101101000000001100000111111121221212111222211121221111211111122112211222122221212222112211121122211211111111111111", "positions_angstrom": [[2.051, 3.642, 12.008], [10.404, 4.724, 9.839], [2.387, 0.386, 9.565], [2.556, 7.418, 8.844], [2.455, 2.078, 11.86], [7.388, 1.855, 13.662], [2.048, 0.667, 8.017], [3.734, 3.728, 6.083], [1.472, 9.59, 10.009], [0.396, 8.59, 7.799], [4.088, 7.032, 8.494], [5.14, 9.681, 6.965], [4.251, 5.845, 7.406], [1.696, 1.058, 12.822], [6.186, 9.197, 10.34], [9.758, 2.764, 13.445], [0.144, 7.369, 10.048], [1.534, 6.014, 11.701], [7.866, 5.01, 7.694], [4.957, 4.532, 6.768], [5.914, 10.472, 8.166], [8.263, -0.005, 9.395], [1.022, 4.642, 8.657], [4.654, 8.32, 7.704], [6.238, 1.343, 10.399], [0.178, 6.854, 15.064], [7.579, 8.41, 7.995], [7.849, 2.363, 8.434], [8.776, 1.655, 12.771], [9.134, 9.117, 5.923], [9.362, 0.183, 13.026], [1.551, 3.405, 7.745], [6.747, 4.433, 10.017], [1.189, 8.236, 9.148], [4.349, 4.886, 14.316], [0.085, 5.987, 10.884], [6.615, 6.214, 11.804], [7.139, 3.821, 8.514], [4.268, 5.007, 11.364], [9.204, 5.132, 5.551], [2.652, 4.875, 11.183], [6.347, 9.361, 5.889], [3.873, 10.435, 6.292], [2.392, 4.877, 9.563], [3.971, 4.188, 15.726], [7.524, 7.031, 5.808], [9.347, 5.922, 11.892], [1.935, 1.702, 10.338], [2.306, 0.413, 6.433], [3.898, -0.013, 9.976], [7.704, 5.474, 6.146], [7.001, 9.549, 8.989], [0.225, 5.644, 5.939], [2.143, 3.384, 6.203], [7.676, 8.526, 6.37], [5.615, 3.677, 7.985], [6.231, 4.824, 5.739], [2.024, 1.841, 5.7], [5.116, 6.654, 9.678], [8.636, 1.998, 11.135], [0.423, 7.21, 5.483], [0.58, 5.734, 7.533], [1.295, 9.807, 5.768], [1.266, 4.502, 5.374], [0.193, 8.676, 6.208], [5.675, 5.496, 10.672], [7.974, 5.993, 12.724], [7.783, 1.473, 9.878], [2.384, 8.498, 13.673], [0.551, 1.055, 17.271], [5.258, 10.264, 12.386], [5.29, 0.073, 10.826], [9.196, 6.737, 20.537], [3.93, 5.362, 18.752], [7.446, 9.49, 22.311], [5.699, 8.201, 21.931], [4.451, 7.929, 18.617], [2.2, 4.217, 20.348], [7.101, 0.64, 18.775], [3.95, 1.807, 22.37], [1.899, 0.108, 16.95], [7.96, 7.341, 13.641], [3.891, 0.11, 14.702], [9.202, 2.958, 21.936], [0.448, 0.373, 20.837], [5.704, 4.209, 20.351], [0.452, 1.807, 22.364], [10.195, 1.381, 15.931], [3.721, 2.62, 15.331], [7.32, 5.535, 18.75], [9.197, 8.202, 21.93], [0.975, 6.418, 16.85], [3.943, 9.491, 22.305], [7.447, 7.049, 22.358], [4.782, 6.895, 16.125], [5.802, 1.231, 16.68], [4.003, 2.596, 18.092], [2.432, 7.746, 16.492], [7.448, 5.618, 20.831], [8.812, 7.312, 15.538], [10.351, 0.171, 18.462], [9.425, 6.807, 17.48], [5.798, 9.591, 18.249], [0.806, 8.067, 18.324], [2.714, 8.905, 18.187], [3.945, 7.051, 22.357], [3.948, 4.246, 22.303], [3.756, 0.993, 16.624], [9.348, 8.785, 18.261], [0.444, 9.492, 22.302], [3.946, 5.62, 20.831], [5.559, 6.284, 17.863], [7.203, 6.285, 16.151], [7.452, 1.805, 22.372], [3.949, 0.373, 20.843], [0.45, 4.248, 22.299], [5.881, 6.148, 14.616], [5.702, 9.46, 20.353], [2.199, 6.74, 20.533], [5.702, 2.955, 21.938], [2.201, 1.487, 20.549], [9.052, 9.126, 16.269], [5.698, 6.734, 20.541], [0.65, 5.202, 18.617], [2.196, 9.463, 20.347], [9.2, 4.212, 20.348], [2.201, 2.959, 21.933], [5.701, 1.484, 20.556], [3.768, 8.5, 15.0], [7.28, 8.309, 18.232], [9.199, 1.488, 20.552], [7.45, 0.37, 20.844], [1.144, 2.436, 17.888], [2.57, 4.764, 16.466], [5.24, 7.801, 13.809], [2.197, 8.203, 21.927], [3.944, 0.129, 18.772], [6.158, 2.442, 18.162], [0.447, 5.622, 20.826], [7.453, 4.246, 22.306], [9.192, 9.463, 20.351], [9.077, 4.773, 18.111], [2.47, 3.863, 18.359], [0.448, 7.052, 22.353], [4.377, 9.501, 16.753], [8.65, 3.242, 15.227], [5.192, 1.554, 13.697], [9.397, -0.069, 14.945], [2.876, 10.181, 13.16], [4.046, 2.03, 11.98], [6.179, 8.567, 12.418], [0.648, 1.762, 14.184], [7.588, 4.84, 13.79], [9.88, 4.635, 16.299], [1.311, 7.082, 13.537], [5.33, 4.348, 16.679], [0.411, 10.338, 12.117], [7.89, 3.195, 17.498]]}, "notes_on_the_results": {"known_limit": "Where our DFT code holds a lanthanide's 4f shell in the core, it uses pslibrary's PAW files with an added f projector. That projector was set by agreement with VASP, so a repeat in VASP isn't wholly independent. "}, "run_times": ["melt and quench of 2 cells with the learned potential PET-MAD, 64 runs (158 atoms): 2,567 to 4,824 s each on 4 vCPUs (AMD EPYC, Intel Xeon).", "r²SCAN relaxation in our DFT code, 128 runs (158 atoms): 110 to 700 s each on 16 vCPUs (AMD EPYC, Intel Xeon).", "HSE06 single point in our DFT code, 4 runs (158 atoms): 462 to 659 s each on 16 vCPUs (AMD EPYC)."]}